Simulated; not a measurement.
{"formula": "NaPr(SeO4)2", "space_group": "P-1", "property": "point defect", "of": {"defect": "Ho on Pr's site"}, "method": {"name": "HSE06 supercell at one k-point, with the atoms held where r²SCAN left them after a search in PBEsol, and corrected for its size, with the 4f electrons of Ho held in the core, as many as Ho³⁺ has", "program": "VASP 6.6.1, with our DFT code for the band gap and the permittivities, and pydefect 0.10.1 for the correction", "known_error": "This sort of defect wasn't checked systematically, but donors' levels deeper than 0.1 eV were 0.3 eV from measured ones on average, and anion vacancies' 0.5 eV; any level at which the 4f shell of Ho gains or loses an electron is missing, and so is any charge that needs one."}, "notes": ["Charges from +2 to −2 were calculated, in a supercell of 72 atoms whose images lie 9.7 Å apart. There, at one mean-value k-point, away from Γ, VASP relaxed 19 defect structures with PBEsol, and then, with r²SCAN, the best at each charge that the defect held. A relaxation stops, often at its first step in the second functional, once it is predicted to gain under 4 meV more in the first or 8 meV in the second, and that gain is counted. One that runs out of steps may have up to 50 meV left. The size correction (after Kumagai and Oba) uses a static permittivity of 6.9 to 9.5 by axis.", "An electron that might trap itself beside it wasn't sought.", "The remaining notes are on the crystal's structure and ground state.", "Pr is calculated as trivalent, with its 4f electrons held in the core, so their moment and levels are left out. Its PAW file is pslibrary's, regenerated with an added f projector that was set by agreement with VASP.", "Pr's filled 4f level can really lie above the anions' bands, and narrow the gap greatly.", "The gap in r²SCAN is usually too narrow, unless a real 4f level lies inside it."], "caution": "Some of these results are doubtful; see the notes after them.", "structure": {"cell": {"a": 6.611, "b": 7.158, "c": 7.382, "alpha": 80.85, "beta": 82.91, "gamma": 89.58}, "sites": [["Na", "2i", 0.0723, 0.1915, 0.2171], ["Pr", "2i", 0.3566, 0.694, 0.3009], ["Se", "2i", 0.1339, 0.3146, 0.7162], ["Se", "2i", 0.4274, 0.7856, 0.7883], ["O", "2i", 0.0058, 0.8534, 0.3381], ["O", "2i", 0.0327, 0.5161, 0.2613], ["O", "2i", 0.2575, 0.2443, 0.8932], ["O", "2i", 0.2725, 0.7972, 0.9784], ["O", "2i", 0.2859, 0.7865, 0.6201], ["O", "2i", 0.3213, 0.3871, 0.5481], ["O", "2i", 0.4096, 0.0356, 0.2593], ["O", "2i", 0.4358, 0.4052, 0.1812]], "relaxed_in": "r²SCAN", "starting_structure": "a calculated one from the Materials Project"}, "values": {"stable_charges": null, "transition_levels": null}, "ground_state": {"method": "r²SCAN", "program": "our DFT code", "energy_above_hull_meV_per_atom": 0, "magnetic_order_without_4f_moments": "none"}, "notes_on_the_results": {"notes": ["VASP then ran HSE06 on four of the defect's structures and on the perfect cell, with the atoms held. Those are the states that were stable in r²SCAN or might become so, and the hybrid hasn't tested any other charge. The valence-band top is the perfect cell's highest level, moved by r²SCAN's step from its k-point to the true top, and the gap of 5.8 eV is HSE06's by our DFT code. The 4f electrons of Pr are held in the core, so any band edge, level or trapping that they would bring is left out.", "Its levels in HSE06 aren't settled, since the study in r²SCAN, with self-interaction taken out, traps a hole on it, and the hybrid binds it less than that study does, and by under 0.6 eV if at all, on a structure from that study.", "Counting from the valence-band top, the study from r²SCAN's energies, in the same gap, has (+1/0) at 0.97 eV; (0/−2) at 4.13 eV. That study's energy at a charge of +1 isn't plain r²SCAN's, whose self-interaction tends to spread a carrier. The trapped hole's energy is taken from its orbital, as calculated in the same structure without that carrier. Not all of that study's levels are settled.", "These further numbers aren't settled. By HSE06's own states, at +1, 0, −1 and −2, (+1/0) lies 0.12 eV above the valence-band top, and (0/−2) lies 1.60 eV below the conduction-band bottom."]}, "run_times": {"this_property": ["Our DFT code, r²SCAN single point (24 atoms, 36 k-points): 24 s on 4 vCPUs (AMD EPYC).", "Our DFT code, HSE06 single point (24 atoms, 16 k-points): 1.8 min on 16 vCPUs (AMD EPYC).", "Our DFT code, r²SCAN single point with band energies (24 atoms, 60 k-points, bands at 4 k-points): 10 s on 16 vCPUs (AMD EPYC).", "Our DFT code, r²SCAN DFPT Γ-point phonons, permittivity and Born charges with their ground state (24 atoms, 36 k-points, 4×4×4 k-mesh for the field's response in a reduced basis): 30 min on 16 vCPUs (AMD EPYC).", "pydefect, finite-size charge corrections, 29 runs: 2 to 5 s each on 4 vCPUs, summing to 83 s.", "Its runs, timed or not, include those on the perfect crystal, and the semilocal search for the defect's structures."]}}